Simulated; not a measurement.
{"formula": "Th3N4", "space_group": "R-3m", "property": "relaxed structure and ground state", "method": {"name": "PBE", "program": "VASP 6.6.1", "in_general": "The crystal is relaxed with density functional theory in VASP, a plane-wave PAW code, using PBE, a GGA functional, with spin. DFT starts from a learned potential's guess (PET-MAD or PET-OMat) where that lies near the starting structure, and from the starting structure too where the guess goes far. A few collinear magnetic orders are tried wherever a moment survives, and the relaxation keeps the starting symmetry unless such an order lowers it. All this is at 0 K, for perfectly ordered crystals, without zero-point energy, spin–orbit coupling, a Hubbard U or long-range dispersion forces. VASP gives the energies, forces and stresses, and our own optimiser moves the atoms and the cell, with the stress corrected for the finite cutoff."}, "notes": ["Thorium has no stable isotope, so this crystal is radioactive."], "values": {"volume_Å3_per_atom": 17.08, "density_g_per_cm3": 10.45, "formation_energy_eV_per_atom": -1.583, "band_gap_eV": 1.45, "least_direct_gap_eV": 1.91, "magnetic_order": "none"}, "structure": {"cell": {"a": 3.881, "c": 27.496}, "sites": [["Th", "3a", 0, 0, 0], ["Th", "6c", 0, 0, 0.2219], ["N", "6c", 0, 0, 0.1326], ["N", "6c", 0, 0, 0.377]], "relaxed_in": "PBE", "starting_structure": "a measured one from the Crystallography Open Database", "before_relaxation": {"space_group": "R-3m", "cell": {"a": 3.875, "c": 27.39}, "sites": [["Th", "3a", 0, 0, 0], ["Th", "6c", 0, 0, 0.2221], ["N", "6c", 0, 0, 0.132], ["N", "6c", 0, 0, 0.3766]]}}, "measured": ["Measured at an unlisted temperature: a = 3.875 Å and c = 27.390 Å (Bowman and Arnold, Acta Crystallographica B 27, 243, 1971; COD 2107066). The relaxed volume is 0.7% larger. In the measured cell, the relaxed fractional coordinates put every atom within 0.02 Å of its measured place."], "notes_on_the_results": {"notes": ["Relaxed Th₃N₄: space group R-3m, 7 atoms in the primitive cell, 17.08 Å³ per atom, 10.45 g/cm³", "Neighbours: Th1 has 6 N at 2.54 Å and 12 Th (6 at 3.80 and 6 at 3.88 Å) [ThN₆ octahedron, angles 80 to 100°]. Th2 has 7 N (3 at 2.31, 1 at 2.46 and 3 at 2.92 Å) and 12 Th (3 at 3.77, 3 at 3.80 and 6 at 3.88 Å). N1 has 4 Th (3 at 2.31 and 1 at 2.46 Å). N2 has 6 Th (3 at 2.54 and 3 at 2.92 Å).", "Formation energy: −1.583 eV per atom, from fcc Th (space group Fm-3m) and N₂ molecules.", "Magnetism: no moments survive from a start with parallel spins.", "Band gap (PBE): 1.45 eV, indirect, from a point near k = (0.31, 0.35, 0.81) to the zone-boundary point k = (0, 0.5, 1). The least direct gap is 1.91 eV, at a point near k = (0.27, 0.36, 1). Here k is in the reciprocal axes of the conventional cell."]}, "run_times": {"this_calculation": ["VASP, PBE single point, 2 runs (7 atoms): 17 s (49 k-points, spin-polarised, light settings) and 29 s (200 k-points) on 16 vCPUs.", "The learned potential PET-OMat, finite-difference Hessian to precondition DFT's relaxation (7 atoms): 6 s on 4 vCPUs (Intel Xeon).", "VASP, PBE relaxation (7 atoms, 49 k-points, 3 steps): 37 s on 16 vCPUs (AMD EPYC).", "VASP, PBE single point with band energies (7 atoms, 100 k-points, bands at 108 k-points): 48 s on 16 vCPUs (AMD EPYC).", "Together these used 35 vCPU-minutes."]}}